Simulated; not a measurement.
{"formula": "K3I2Br", "space_group": "P-3m1", "property": "lattice thermal conductivity", "of": {"temperature_K": 600}, "method": {"name": "the phonons' Boltzmann equation with three-phonon, four-phonon and isotope scattering, and wave-like tunnelling between branches, on forces from r²SCAN+rVV10", "program": "The DFT code, phono3py 4.13 and FourPhonon 1.3, with our own scripts for the force constants", "known_error": "In our tests near 300 K, some in PBEsol, crystals that were too anharmonic for this method or had imaginary modes came out at 0.3 to 4 times the measured value."}, "notes": ["I and Br are ordered here on sites with like surroundings, over which a real sample may mix them at random. The conductivity is the ordered model's. Scattering by disorder is left out, so the disordered alloy's may be several times lower, above all where it mixes unlike masses.", "An element's sites are numbered in the order in which the structure lists them.", "Wavevectors q are in the reciprocal axes of the conventional cell.", "The values leave out spin–orbit coupling.", "The remaining notes are on the crystal's structure and ground state.", "The gap of a halide in r²SCAN+rVV10 is typically 25 to 35% too narrow, by our tests.", "With spin–orbit coupling a gap in r²SCAN+rVV10 is usually too narrow, so it needn't be nearer the real one than the gap without."], "caution": "Some of these results are doubtful; see the notes after them.", "structure": {"cell": {"a": 4.842, "c": 11.87}, "sites": [["K", "1a", 0, 0, 0], ["K", "2d", "1/3", "2/3", 0.3495], ["I", "2d", "1/3", "2/3", 0.8252], ["Br", "1b", 0, 0, 0.5]], "relaxed_in": "r²SCAN+rVV10", "starting_structure": "a calculated one from the Materials Project"}, "values": {"conductivity_W_per_m_K": null}, "ground_state": {"method": "r²SCAN+rVV10", "program": "dft", "energy_above_hull_meV_per_atom": 5, "magnetic_order": "none"}, "notes_on_the_results": {"notes": ["The conductivity isn't settled, since in displacements as large as thermal motion's at 600 K the cubic forces are 47.9% of the harmonic ones, and we trust force constants of the lattice at rest only up to 30%. The fitted force constants give no imaginary phonon.", "Its phonons' widths are on average 13.2% of their frequencies, where we trust this perturbation theory only up to 8%. Without four-phonon scattering, whose calculated rates are unsure once they are so high, the mean width would be 4.4%. The solution itself came to 0.74 W/(m K), as a mean over directions. That and the figures below may be far off, and count as no values. In our tests, crystals that were too anharmonic mostly came out at 0.4 to 0.9 times their measured conductivities, but CuI at 4 times. The force constants were fitted to the forces in 124 randomly displaced supercells, with Born charges found by perturbation theory with r²SCAN.", "By direction, the solution came to 0.73 W/(m K) in the plane of a and b, and 0.78 along c.", "The heat capacity is 1.03 MJ/(m³ K). In displacements as large as classical thermal motion's, the cubic forces are 48% of the harmonic ones. The strongest bonds set that figure, which says little of a loosely held atom. Over all the modes, most of which carry little heat, the phonons' widths are on average 13.2% of their frequencies, and would be 4.4% without four-phonon scattering. Four-phonon collisions make 33% of the scattering of those that carry the heat.", "Half of the heat is carried by phonons below 31 cm⁻¹, and nine tenths below 52, in a spectrum that reaches 151 and whose widest gap runs from 82 to 100. Half is carried by free paths of over 6.4 nm, in modes that hold 3.7% of the heat capacity. Half is carried by phonons that are faster than 1.4 km/s, and half by those that live longer than 4.4 ps. These medians follow whichever modes still carry the heat, so more scattering can raise them.", "By frequency, in steps of 10 cm⁻¹ from zero, the shares of the heat are 7, 18, 23, 22, 17, 8 and 2%, with 3% above 70. By branch, counted from the lowest at each wavevector, the first 6 carry 29, 26, 20, 10, 7 and 4%, and the other 12 together 5%.", "These are the 8 modes with the largest shares of the heat on this mesh of 2,023 wavevectors, each with its number of equivalent wavevectors, its frequency, speed and lifetime, and their joint share: branch 2 at q = (1/17, 0, 1/7), ×6, 7 cm⁻¹, 1.2 km/s, 83 ps, 1.6%; branch 1 at q = (1/17, 0, 1/7), ×6, 7 cm⁻¹, 1.2 km/s, 76 ps, 1.4%; branch 3 at q = (0, 0, 1/7), ×2, 10 cm⁻¹, 2.5 km/s, 43 ps, 1.3%; branch 2 at q = (1/17, 0, 0), ×6, 9 cm⁻¹, 2.3 km/s, 14 ps, 1.2%; branch 3 at q = (1/17, 0, 0), ×6, 14 cm⁻¹, 3.3 km/s, 6.5 ps, 1.1%; branch 1 at q = (0, 1/17, 1/7), ×6, 9 cm⁻¹, 2.2 km/s, 17 ps, 1.1%; branch 1 at q = (1/17, 1/17, 0), ×6, 9 cm⁻¹, 1.2 km/s, 67 ps, 1.1%; branch 3 at q = (0, 1/17, 1/7), ×6, 17 cm⁻¹, 2.7 km/s, 9.9 ps, 1.0%. The modes nearest Γ also stand for the longer waves that the mesh misses, so their shares, and those of the lowest frequencies, depend on the mesh. The four-phonon rates are sampled at random, so the lifetime and share of a mode that is scattered mostly that way can be far off.", "It would be 54% higher without four-phonon scattering, the same with one isotope of each element, and the same by relaxation times, which treat every collision as resisting the flow. Tunnelling between modes gives 18% of it, or 0.13 W/(m K), which is left out of the shares of the heat above. Our own correction for the longest sound waves, which phono3py's mesh samples poorly, gives 4% of the conductivity. In grains of 100 nm, whose walls scatter every phonon, it is 0.67 W/(m K), or 91% as much. That includes 0.14 W/(m K) of tunnelling, which was calculated again with the walls' scattering added to the modes' widths. Of the heat in those grains, tunnelling aside, half is carried below 33 cm⁻¹ and nine tenths below 53, and the lowest three branches carry 72%. With tunnelling, the conductivity within such a grain is 0.67 W/(m K) along a, 0.67 along b and 0.68 along c. Tunnelling isn't calculated again for the mean values without four-phonon scattering and with one isotope of each element, but is held at 0.13 W/(m K).", "By the fitted force constants, the lowest optical mode at Γ is 48 cm⁻¹, moving the atoms mostly perpendicular to c, with 89% of its kinetic energy on I and 11% on K (11% on K2); and the lowest mode of the waves that double the cell, at A, is 27 cm⁻¹, moving the atoms mostly perpendicular to c, with 79% of its kinetic energy on I and 21% on K (14% on K1). Under 40 cm⁻¹ the fit can be off by tens of cm⁻¹, and can hide a weak instability. A mode can be low because its atoms are heavy, so these shares needn't show which atom is held most loosely.", "At 600 K its phonons are strongly damped. Heat then also shifts their frequencies, which is left out, and can change the value by a third or more.", "A separate calculation of its harmonic spectrum, by frozen waves, found no imaginary mode at its own wavevectors."]}, "run_times": {"this_property": ["Drawing of randomly displaced supercells: 1 s on 4 vCPUs (AMD EPYC).", "r²SCAN+rVV10 single point, 126 runs: from 6 s (18 atoms, 4 k-points) to 29 s (30 atoms, 3 k-points) on 4 vCPUs, summing to 28 min.", "r²SCAN+rVV10 single point, 2 runs (30 atoms, 2×2×2 k-mesh): 9 to 10 s each on 16 vCPUs (AMD EPYC).", "r²SCAN DFPT permittivity and Born charges with their ground state (6 atoms, 50 k-points, further k-points of its own for the field's response): 16 s on 4 vCPUs (Intel Xeon 6975P-C).", "phono3py and FourPhonon, phonon Boltzmann transport with three-phonon scattering and randomly sampled four-phonon processes, after a fit of force constants to given forces (6 atoms, 2,023 three-phonon q-points): 2.5 min on 16 vCPUs (AMD EPYC).", "Together these used 2.6 vCPU-hours."]}}